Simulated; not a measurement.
{"formula": "Ca10V6O25", "space_group": "P-6", "property": "refractive index and optical absorption", "method": {"name": "r²SCAN by independent particles, moved to HSE06's gap, without excitons, local fields, phonons or spin–orbit coupling", "program": "dft", "known_error": "In our tests on 54 crystals with direct gaps over 1.2 eV, it missed the refractive index measured below the gap by 3% on average, while Abbe numbers were about a quarter too high, and absorption near the edge was often only half the measured."}, "notes": ["The onsets share the error of HSE06's gap. In our tests on 25 oxides of early transition metals to which it gave 2 to 4 eV, HSE06 missed the measured gap, mostly an edge of absorption, by 0.4 eV on average, and was usually too wide.", "Coordinates of k are in the reciprocal axes of the conventional cell.", "The remaining notes are on the crystal's structure and ground state.", "In our tests on thirteen oxides of pentavalent V, the gap in r²SCAN was from 13% narrower than the measured one to 30% wider, and more often wider."], "caution": "The crystal's structure or ground state is in some doubt; see the notes after the results.", "structure": {"cell": {"a": 9.943, "c": 6.86}, "sites": [["Ca", "2g", 0, 0, 0.2448], ["Ca", "2h", "1/3", "2/3", 0.2513], ["Ca", "3j", 0.459, 0.1013, 0], ["Ca", "3k", 0.3834, 0.3233, 0.5], ["V", "3j", 0.0863, 0.7201, 0], ["V", "3k", 0.0263, 0.3045, 0.5], ["O", "1e", "2/3", "1/3", 0], ["O", "3j", 0.0243, 0.8506, 0], ["O", "3j", 0.19, 0.4749, 0], ["O", "3k", 0.076, 0.8802, 0.5], ["O", "3k", 0.1581, 0.4982, 0.5], ["O", "6l", 0.0216, 0.6003, 0.1979], ["O", "6l", 0.3436, 0.097, 0.3069]], "relaxed_in": "r²SCAN", "starting_structure": "a calculated one from the Alexandria database"}, "values": {"refractive_index_at_long_wavelengths": 1.9, "electronic_permittivity": 3.62, "refractive_index_at_589_nm": 1.95, "refractive_index_at_589_nm_by_polarisation": {"across c": 1.95, "along c": 1.94}, "birefringence_at_long_wavelengths": 0.015, "birefringence_at_589_nm": 0.015, "abbe_number": 28, "onset_of_direct_absorption_at_1_per_μm_eV": 3.81, "onset_above_band_gap_eV": 0.03, "onset_of_direct_absorption_at_10_per_μm_eV": 5.53, "direct_absorption_at_589_nm_per_μm": 0, "efficiency_of_an_ideal_solar_cell_0.5_μm_thick_by_direct_absorption_percent": 0.2}, "ground_state": {"method": "r²SCAN", "program": "dft", "energy_above_hull_meV_per_atom": 0, "magnetic_order": "none"}, "notes_on_the_results": {"notes": ["Every transition is moved up by 1.08 eV, which makes the least direct gap 3.81 eV, as in HSE06. The band gap in HSE06 is 3.77 eV, and without phonons nothing is absorbed between the two.", "The transition across r²SCAN's least direct gap, at a point near k = (0, 0, 0.17), is weak: its Kane energy 2|p|²/m is 0.04 eV, as a mean over polarisations (0.00 across c and 0.13 along c). The first transition at that point whose mean Kane energy is 1 eV or more lies 2.02 eV higher.", "The polarisations' onsets lie close together: their spread, from where one reaches 1 per μm to where all do, is 0.08 eV.", "Up to 11 eV, the mean ε₂, smoothed, has peaks of 0.34 at 3.9 eV, 5.1 at 5.9 eV, 5.0 at 7.6 eV and 5.6 at 8.9 eV.", "The remaining notes are on the crystal's structure and ground state.", "Learned potentials relaxed some other structures of this formula and put them higher, and DFT didn't calculate them, so one may still be lower."]}, "run_times": {"this_property": ["HSE06 single point with band energies (41 atoms, 36 k-points, bands at 2 k-points): 61 s on 32 vCPUs (AMD EPYC).", "r²SCAN single point with independent-particle optics (41 atoms, 36 k-points, 205 empty bands): 14 min on 16 vCPUs (Intel Xeon).", "r²SCAN single point with independent-particle optics (41 atoms, 36 k-points, 1 k-point for the optics, 145 empty bands): 1.9 min on 4 vCPUs (AMD EPYC).", "Together these used 4.4 vCPU-hours."]}}